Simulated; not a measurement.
{"formula": "PdPtZn2", "space_group": "P4/mmm", "property": "orbital make-up of the electronic states", "method": {"name": "r²SCAN, with Löwdin's projections of the states", "program": "our DFT code", "known_error": "In our tests on 61 crystals, our DFT code and VASP agreed within 0.05 eV on a centre and 1 point on a share nine times in ten, but another choice of orbitals often changes a share by 10 to 60% of itself, and typically moves a centre by 0.1 eV, or by 0.3 for an early metal's d and 0.7 for a metal's p."}, "notes": ["Our DFT code projects the states on free atoms' orbitals, made orthogonal by Löwdin's method, and our own script averages over energy, so counts and shares are approximate.", "A shell's centre is the mean energy of the middle 80% of its filled states, over all its element's atoms, and its marks are the means around their 10% and 90% points. Its count includes its share of the bonds, so a formally empty shell has one too.", "In our tests against measurement (in arXiv:1505.05245 and arXiv:2007.11150), r²SCAN put the d states of Zn and Cd 1.6 to 3.2 eV too high.", "Energies are from the Fermi level, and states are counted down to −12 eV, or −17 for Zn 3d. A shell may have gaps between its marks, so its centre is a mean and needn't be a level. Weight in a distant band can pull a mark far out, and the centre too.", "Densities of states are of both spins, and are converged to about 5%, except beside narrow peaks and in dips. Those at the Fermi level are averaged over about 0.1 eV, so beside a steep edge they take in its tail.", "These states are calculated without spin–orbit coupling, which would split Pt 5d."], "caution": "Some of these results are doubtful; see the notes after them.", "structure": {"cell": {"a": 4.059, "c": 3.406}, "sites": [["Pd", "1a", 0, 0, 0], ["Pt", "1c", 0.5, 0.5, 0], ["Zn", "2e", 0, 0.5, 0.5]], "relaxed_in": "r²SCAN", "starting_structure": "a calculated one from the Alexandria database"}, "values": {"filled_shells": {"Pd 4d": {"electrons_per_atom": 9.5, "centre_eV": -3.32, "lower_mark_eV": -5.7, "upper_mark_eV": -1.9}, "Pt 5d": {"electrons_per_atom": 9.4, "centre_eV": -3.41, "lower_mark_eV": -6.0, "upper_mark_eV": -1.7}, "Zn 3d": {"electrons_per_atom": 10.0, "centre_eV": -7.49, "lower_mark_eV": -7.9, "upper_mark_eV": -6.5}}, "states_at_the_fermi_level_per_eV_per_atom": 0.21, "mean_states_per_eV_per_atom_in_ranges_from_the_fermi_level": {"−1.5 to 0 eV": 0.28, "−0.3 to 0 eV": 0.18, "0 to 0.3 eV": 0.19, "0 to 1.5 eV": 0.28}, "shares_at_the_fermi_level_percent": {"Pt 5d": 17, "Pd 4d": 11, "Zn 3d": 2, "the rest": 69}, "states_at_the_fermi_level_per_eV_per_atom_of_its_element": {"Pd 4d": 0.096, "Pt 5d": 0.14, "Zn 3d": 0.008}}, "ground_state": {"method": "r²SCAN", "program": "our DFT code", "energy_above_hull_meV_per_atom": 7, "magnetic_order": "none"}, "notes_on_the_results": {"notes": ["Within 1.5 eV of the Fermi level the density of states, per eV and atom and averaged over about 0.1 eV, is highest (0.58) at the lower end of that range. Within 1.5 eV of the Fermi level it is lowest (0.18) at −0.10 eV.", "The rest of the states lies in shells that aren't named, such as most elements' outer s, or in no orbital, as between the atoms. At the Fermi level it is so large that the named shells are a poor description. Most metals' empty p shells aren't projected on, so their neighbours' counts and shares take in part of that weight.", "The remaining notes are on the crystal's structure and ground state.", "The crystal lies 7 meV per atom above another structure of this formula, one from our own calculations in space group I4/mmm."]}, "run_times": {"this_property": ["Our DFT code, r²SCAN single point with density of states (4 atoms, 810 k-points, 4,864-point k-mesh for the density of states): 21 s on 4 vCPUs (AMD EPYC)."]}}